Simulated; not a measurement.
{"formula": "La3AgAu3", "space_group": "Imm2", "property": "Mössbauer parameters", "of": {"nucleus": "197Au"}, "method": {"name": "r²SCAN", "program": "dft", "known_error": "Those of linear gold(I) were 11 to 38% too small, and those of square-planar gold(III) up to 1.9 mm/s off, most of all where the measured one is near zero."}, "notes": ["Spin–orbit coupling is left out, which can move the gradients at and beside Au. In our tests it moved some heavy elements' by next to nothing, and Bi's in Bi₂Se₃ by over half.", "Where the asymmetry is near 1, the signs and Vzz's axis say little.", "The line was fitted to shifts from −1.47 to +2.45 mm/s, so one outside that range may be further off."], "structure": {"cell": {"a": 4.035, "b": 4.509, "c": 20.686}, "sites": [["La", "2a", 0, 0, 0], ["La", "2a", 0, 0, 0.3654], ["La", "2b", 0, 0.5, 0.175], ["Ag", "2b", 0, 0.5, 0.7475], ["Au", "2a", 0, 0, 0.5258], ["Au", "2a", 0, 0, 0.8342], ["Au", "2b", 0, 0.5, 0.6166]], "relaxed_in": "r²SCAN", "starting_structure": "a calculated one from the Alexandria database"}, "values": {"sites": {"Au1": {"isomer_shift_mm_per_s": null, "quadrupole_splitting_mm_per_s": -3.92, "Vzz_1e21_V_per_m2": -32.5, "asymmetry": 0.94, "Vzz_axis": "along c"}, "Au2": {"isomer_shift_mm_per_s": null, "quadrupole_splitting_mm_per_s": -4.01, "Vzz_1e21_V_per_m2": -33.1, "asymmetry": 0.95, "Vzz_axis": "along c"}, "Au3": {"isomer_shift_mm_per_s": null, "quadrupole_splitting_mm_per_s": 2.83, "Vzz_1e21_V_per_m2": 26.0, "asymmetry": 0.4, "Vzz_axis": "along a"}}}, "ground_state": {"method": "r²SCAN", "program": "dft", "energy_above_hull_meV_per_atom": 36, "magnetic_order": "none"}, "notes_on_the_results": {"notes": ["The parameters are for atoms at rest. Velocities are for the γ ray of 77.3 keV. The splitting has the sign of eQVzz, for the ground level's tabulated quadrupole moment Q of +547 mb (Stone, IAEA, INDC(NDS)-0833, 2021). A site's number counts its element's sites in the structure's order.", "At Au1 the isomer shift comes out as +6.96 mm/s.", "At Au2 the isomer shift comes out as +6.91 mm/s.", "At Au3 the isomer shift comes out as +6.24 mm/s.", "By Löwdin's projections in the DFT code, Au1's d orbitals hold 9.57 electrons, and dxy + dx²−y² − (dxz + dyz)/2 − dz² is −0.02, with z along the axis of Vzz; Au2's d orbitals hold 9.59 electrons, and dxy + dx²−y² − (dxz + dyz)/2 − dz² is −0.03, with z along the axis of Vzz; Au3's d orbitals hold 9.60 electrons, and dxy + dx²−y² − (dxz + dyz)/2 − dz² is 0.00, with z along the axis of Vzz. These counts move charge from anions to cations, so they compare only between sites with like neighbours, and to about 0.03 electron. A positive imbalance makes Vzz more positive, but uneven p orbitals, which aren't counted, often outweigh it.", "The isomer shift is against a source in Pt, from the density at the nucleus by a straight line that is fitted to the measured shifts of 12 sites. It misses those by nearly a fifth of their range, so the shift isn't given as a value."]}, "run_times": {"this_property": ["r²SCAN single point with electric field gradients (7 atoms, 2,160 k-points): 4.7 min on 4 vCPUs (Intel Xeon).", "r²SCAN single point with electric field gradients on a coarser k-mesh as a check (7 atoms, 1,024 k-points): 2.8 min on 4 vCPUs (Intel Xeon).", "r²SCAN single point (7 atoms, 480 k-points): 51 s on 4 vCPUs (AMD EPYC).", "Together these used 34 vCPU-minutes."]}}